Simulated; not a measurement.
{"formula": "Ag3SbS3", "space_group": "P2_1/c", "property": "Seebeck coefficient against doping and temperature", "of": {"carriers": "electrons"}, "method": {"name": "Boltzmann equation at a constant relaxation time, on r²SCAN's bands with spin–orbit coupling", "program": "The DFT code and BoltzTraP2 26.3.1", "known_error": "In our only tests with gaps over 1 eV in r²SCAN, on three oxides and TiCoSb, whose gaps reach 2.2 eV, it fell short of all 14 measured coefficients, typically by a third. Our checks add no k-points between the lines that a note describes, so a value can occasionally be off by several times what they show, above all where many bands cross near an edge, as in a supercell."}, "notes": ["Each mass is that of one parabolic band with as many electrons and the same conductivity or Seebeck coefficient.", "The values without an axis are for grains of all orientations side by side. In so low a symmetry the axes are the conductivity's principal ones, which are found anew at each doping and temperature.", "While one sign of carrier conducts, the coefficient depends on how the relaxation time changes with energy, and not on its length. The second set of values has scattering in proportion to the density of states, which in doped crystals missed measurements by more, nearly always falling short, and sometimes had the wrong sign.", "The highest power factor is sought among the dopings of 10¹⁷ to 10²¹ per cm³ that give the coefficient the carriers' own sign, and leave the Fermi level within 0.5 eV of the gap.", "Doping only moves the Fermi level in the static crystal's bands, which is crude at 10²¹ per cm³. Phonon drag and polarons are left out, and whether the crystal can be so doped or so heated isn't calculated.", "The remaining notes are on the crystal's structure and ground state.", "r²SCAN puts Cu's and Ag's filled d levels too high, so such a compound's gap is typically 0.6 to 1.1 eV too narrow, and can close."], "structure": {"cell": {"a": 6.91, "b": 16.024, "c": 6.275, "beta": 116.4}, "sites": [["Ag", "4e", 0.0161, 0.2428, 0.3038], ["Ag", "4e", 0.0959, 0.5999, 0.5344], ["Ag", "4e", 0.424, 0.1888, 0.202], ["Sb", "4e", 0.3018, 0.0527, 0.6727], ["S", "4e", 0.0367, 0.6359, 0.9487], ["S", "4e", 0.2752, 0.0556, 0.2651], ["S", "4e", 0.4517, 0.6689, 0.6355]], "relaxed_in": "r²SCAN", "starting_structure": "a measured one from the Crystallography Open Database"}, "values": {"net_doping_per_cm3": [1e+18, 1e+19, 1e+20, 1e+21], "seebeck_coefficient_microvolt_per_K": {"300 K": [-538, -346, -183, -67], "600 K": [-667, -470, -278, -111], "900 K": [-721, -523, -327, -141]}, "seebeck_coefficient_with_scattering_by_density_of_states_microvolt_per_K": {"300 K": [-418, -226, -75, -22], "600 K": [-554, -357, -174, -52], "900 K": [-631, -433, -241, -85]}, "seebeck_coefficient_by_axis_microvolt_per_K": {"best conducting": {"300 K": [-522, -330, -168, -75], "600 K": [-659, -462, -273, -116], "900 K": [-723, -525, -330, null]}, "second": {"300 K": [-523, -331, -173, -65], "600 K": [-674, -477, -291, -117], "900 K": [-732, -534, -337, -150]}, "third": {"300 K": [-597, -402, -217, -56], "600 K": [-670, -471, -270, -95], "900 K": [-705, -507, -310, -125]}}, "conductivity_over_relaxation_time_1e18_per_ohm_m_s": {"300 K": [0.044, 0.43, 4.0, 28], "600 K": [0.032, 0.32, 3.1, 24], "900 K": [0.025, 0.25, 2.5, 21]}, "conductivity_over_relaxation_time_by_axis_1e18_per_ohm_m_s": {"best conducting": {"300 K": [0.056, 0.55, 4.7, 33], "600 K": [0.037, 0.37, 3.5, 28], "900 K": [0.029, 0.29, 2.8, 24]}, "second": {"300 K": [0.048, 0.47, 4.1, 29], "600 K": [0.033, 0.33, 3.2, 26], "900 K": [0.027, 0.27, 2.7, 23]}, "third": {"300 K": [0.027, 0.28, 3.1, 22], "600 K": [0.027, 0.27, 2.6, 18], "900 K": [0.021, 0.2, 2.0, 15]}}, "undoped_seebeck_coefficient_microvolt_per_K": {"900 K": -484}, "undoped_seebeck_coefficient_with_scattering_by_density_of_states_microvolt_per_K": {"900 K": -748}, "undoped_seebeck_coefficient_by_axis_microvolt_per_K": {"best conducting": {"900 K": -402}, "second": {"900 K": -622}, "third": {"900 K": -422}}, "undoped_conductivity_over_relaxation_time_1e18_per_ohm_m_s": {"900 K": 0.00032}, "undoped_conductivity_over_relaxation_time_by_axis_1e18_per_ohm_m_s": {"best conducting": {"900 K": 0.00035}, "second": {"900 K": 0.00033}, "third": {"900 K": 0.00027}}, "undoped_carriers_of_each_sign_per_cm3": {"900 K": 9000000000000000.0}, "fermi_level_above_the_conduction_band_bottom_eV": {"300 K": [-0.08, -0.02, 0.05, 0.18], "600 K": [-0.25, -0.13, -0.01, 0.16], "900 K": [-0.45, -0.27, -0.09, 0.12]}, "conductivity_mass_in_electron_masses": {"300 K": [0.64, 0.65, 0.71, 1.0], "600 K": [0.87, 0.87, 0.91, 1.2], "900 K": [1.1, 1.1, 1.1, 1.4]}, "seebeck_mass_in_electron_masses": {"300 K": [1.4, 1.5, 1.8, 2.3], "600 K": [1.9, 1.9, 2.0, 2.0], "900 K": [1.9, 1.9, 2.0, 1.9]}, "highest_power_factor_over_relaxation_time_1e10_W_per_m_K2_s": {"300 K": 16, "600 K": 34, "900 K": 44}, "doping_at_that_power_factor_per_cm3": {"300 K": 3e+20, "600 K": 5e+20, "900 K": 6e+20}, "seebeck_coefficient_at_that_power_factor_microvolt_per_K": {"300 K": -118, "600 K": -161, "900 K": -180}, "gap_of_these_bands_eV": 1.72}, "ground_state": {"method": "r²SCAN", "program": "dft", "energy_above_hull_meV_per_atom": 0, "magnetic_order": "none"}, "notes_on_the_results": {"notes": ["The bands have a gap of 1.72 eV, against a gap of 1.73 eV without spin–orbit coupling.", "The sums count the calculated bands' states within 1.2 eV of the band edges, with BoltzTraP2's limit on the Fermi function's argument (fd._FD_XMAX) set to 60. For the second set, our script finds the mean squared velocity at each energy in bins of 0.005 meV, on up to eight randomly shifted k-meshes.", "BoltzTraP2 interpolated the bands from 1,422 k-points that symmetry leaves distinct, and misses further points near the edges by about 1 meV. The crystal's lattice planes lie up to 16.0 Å apart, so each k-point near a band edge was put on a line of 16 across the zone, at right angles to those planes. As a check, the sums were repeated with lines of half as many, and with a Fourier series that is smoother from one line to the next, each time with other random shifts. That changes the given tables of Seebeck coefficients and conductivities by 5% or less, with a coefficient's size taken as at least 86 μV/K and at most 500. Any that it changes by over 5%, or doesn't give, is null, as is an axis's coefficient wherever its conductivity is. So is any mass or power factor that rests on one, or itself changes by over 10%, or whose best doping isn't settled.", "The undoped values hang on the gap, and the coefficient above all on the assumption that electrons and holes have the same relaxation time. At 900 K they hold only for a perfect crystal, since a real one's defects can outnumber so few carriers. At 300 and 600 K so few carriers cross the gap that they aren't given."]}, "run_times": {"this_property": ["r²SCAN+SOC single point with band energies, 6 runs (28 atoms, 16 k-points): from 2.2 min (bands at 30 k-points) to 5.3 min (bands at 91 k-points) on 16 vCPUs (Intel Xeon), summing to 19 min.", "r²SCAN+SOC single point with band energies, 10 runs (28 atoms, 16 k-points): from 3.3 min (bands at 102 k-points) to 7.3 min (bands at 103 k-points) on 16 vCPUs (Intel Xeon), summing to 57 min.", "BoltzTraP2, band interpolation and Boltzmann transport, 3 runs (28 atoms, 24 bands): from 18 s (732 irreducible k-points) to 52 s (1,422 irreducible k-points) on 4 vCPUs (AMD EPYC), summing to 1.9 min.", "Together these used 20 vCPU-hours."]}}